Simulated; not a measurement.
{"formula": "Sr2SnMoO6", "space_group": "P2_1/c", "property": "surface energy and work function", "of": {"face": "(1 0 -1)", "termination": "half a plane of O, with half a plane of O at 0.30 Å, O at 1.16 Å, Sr2SnMo at 1.54 Å, O at 1.93 Å, 2 O at 2.81 Å, 2 O at 3.12 Å and O at 4.00 Å beneath it as cut"}, "method": {"name": "r²SCAN on a slab", "program": "dft"}, "notes": ["The cut isn't flat, but goes round some atoms.", "The cut breaks 17.4 Sr–O (2.49 to 2.91 Å) and 8.7 Sn–O (2.07 Å) bonds per nm², for the two new faces together.", "The slab is bare and stoichiometric. A learned potential (PET-OMat) chose its cut and starting positions, from which r²SCAN relaxed it.", "The values leave out spin–orbit coupling.", "The remaining notes are on the crystal's structure and ground state.", "r²SCAN can choose the wrong magnetic order, or give one to a crystal that really has none."], "caution": "Some of these results are doubtful; see the notes after them.", "structure": {"cell": {"a": 5.68, "b": 5.662, "c": 9.911, "beta": 124.86}, "sites": [["Sr", "4e", 0.2544, 0.0223, 0.7501], ["Sn", "2a", 0, 0, 0], ["Mo", "2d", 0.5, 0, 0.5], ["O", "4e", 0.1793, 0.0136, 0.2466], ["O", "4e", 0.2651, 0.7207, 0.037], ["O", "4e", 0.3166, 0.2264, 0.0352]], "relaxed_in": "r²SCAN", "starting_structure": "a calculated one from the Alexandria database", "slab": {"atoms": 40, "thickness_A": 11.4, "surface_cell": {"a": 5.66, "b": 8.13, "gamma": 90.0}}}, "values": {"surface_energy_J_per_m2": null, "work_function_eV": null}, "ground_state": {"method": "r²SCAN", "program": "dft", "energy_above_hull_meV_per_atom": 83, "magnetic_order": "ferromagnetic", "kind_of_order_is_decided_in_this_method": false}, "notes_on_the_results": {"notes": ["More than 3.5 Å below the face, neighbouring atoms move 0.6 Å against each other as the slab relaxes, so it may no longer be a piece of this crystal. So its figures are unreliable, and none is given as a value.", "The remaining notes are on the crystal's structure and ground state.", "The magnetic order is undecided, since the lowest states are too close to rank with confidence.", "The gap depends on the order: in r²SCAN and on the same k-points, another state, with opposed spins and no net moment, has a gap of 0.39 eV.", "Without a U, the gap in r²SCAN of a compound with moments on an open d shell can be several times too narrow."], "on_the_method": {"known_error": "None applies, since it gives no value."}}, "run_times": {"this_property": ["The learned potential PET-OMat, first guess at the structure, which DFT may not use (20 atoms): 11 s on 4 vCPUs (Intel Xeon).", "The learned potential PET-OMat, screening and relaxations of candidate slabs, 3 runs (at most 96 atoms): from 90 s (1 face) to 4.2 min (14 faces) on 16 vCPUs, summing to 8.6 min.", "r²SCAN relaxation in a fixed cell, 4 runs (spin-polarised, cell with vacuum): from 2.4 min (40 atoms, 35 k-points, 8 steps) to 5.4 min (60 atoms, 28 k-points, 8 steps) on 16 vCPUs (AMD EPYC), summing to 15 min.", "r²SCAN single point, 7 runs (spin-polarised): from 78 s (20 atoms, 840 k-points) to 7.4 min (60 atoms, 60 k-points, cell with vacuum) on 16 vCPUs (AMD EPYC), summing to 23 min.", "r²SCAN single point with band energies, 3 runs (spin-polarised, cell with vacuum): from 3.9 min (40 atoms, 70 k-points, bands at 29 k-points) to 8.3 min (60 atoms, 60 k-points, bands at 22 k-points) on 16 vCPUs (AMD EPYC), summing to 20 min.", "Together these used 18 vCPU-hours.", "These runs were for 4 cuts of its faces together."]}}